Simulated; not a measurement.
{"formula": "MoSeS", "space_group": "P-3m1", "property": "spin–orbit splittings at the band edges", "method": {"name": "r²SCAN with spin–orbit coupling", "program": "dft", "known_error": "In our tests on 11 semiconductors with no atom heavier than tellurium, r²SCAN's split-off energies were typically 5% under the measured ones (in Carrier and Wei, arXiv:cond-mat/0403409), while its gaps are usually too narrow, and its spin splittings have had only one test against measurement (Sakano et al., arXiv:1205.3005)."}, "notes": ["The bands, and so the gap, were made self-consistent with spin–orbit coupling, with no atom moved.", "The crystal has an inversion, which with time reversal keeps every level twofold, so no band's spins are split.", "Coordinates of k are in the reciprocal axes of the conventional cell."], "caution": "The crystal's structure or ground state is in some doubt; see the notes after the results.", "structure": {"cell": {"a": 3.241, "c": 12.871}, "sites": [["Mo", "2c", 0, 0, 0.2375], ["Se", "2d", "1/3", "2/3", 0.3688], ["S", "2d", "1/3", "2/3", 0.1193]], "relaxed_in": "r²SCAN+rVV10", "starting_structure": "a calculated one from the Materials Project"}, "values": {"r²SCAN_gap_without_the_coupling_eV": 0.87, "r²SCAN_gap_with_the_coupling_eV": 0.87, "valence_top_at": "Γ", "conduction_bottom_at": "near k = (0.18, 0.18, 0)", "valence_spin_splitting_meV": 0, "valence_spin_splitting_coefficient_α_eV_Å": 0, "conduction_spin_splitting_meV": 0, "conduction_spin_splitting_coefficient_α_eV_Å": 0}, "measured": ["Measured on MoSSe (Janus 1H monolayer, P3m1): optical gap 1.75 eV (monolayer, 77 K, photoluminescence).", "Measured on MoSeS (P3m1): optical gap 1.78 eV (film, 1 layer, 0 K, photoluminescence of the neutral exciton)."], "ground_state": {"method": "r²SCAN+rVV10", "program": "dft", "energy_above_hull_meV_per_atom": 16, "magnetic_order": "none"}, "notes_on_the_results": {"notes": ["Without the coupling, neither edge is a threefold level that lies clear of the other bands, so no split-off energy is given.", "The remaining notes are on the crystal's structure and ground state.", "At its size, the gap in r²SCAN+rVV10 is typically 20 to 40% too narrow, by our tests, and can be under half the real one."]}, "run_times": {"this_property": ["r²SCAN single point, 2 runs (6 atoms): 4 s (98 k-points) and 16 s (432 k-points) on 4 vCPUs.", "r²SCAN single point with band energies, 3 runs (6 atoms, 225 k-points): from 3 s (bands at 21 k-points) to 8 s (bands at 31 k-points) on 4 vCPUs, summing to 19 s.", "r²SCAN+SOC single point with band energies (6 atoms, 225 k-points, with a search for the band edges over many further k-points): 12 s on 16 vCPUs (AMD EPYC).", "Together these used 5.8 vCPU-minutes."]}}